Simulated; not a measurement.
{"series": "Permittivity and gap: anatase TiO₂ with 1 M for Ti in 8 formula units, as a (101) film at 0% biaxial strain", "what_changes": "M", "about": "These values are gathered from the members' own records, and the series may have further members that aren't given here. A pair of members is compared in the methods that have both. The methods disagree on it if two put it in opposite orders, each by more than any stated margin, and it's otherwise too close to tell if one is within that margin. Signs are counted likewise. A percentage is null where the mean size is within the margin. Agreement between methods doesn't show that they're right.", "quantities": [{"quantity": "1000 over the static permittivity normal to the film", "methods_and_checks": ["DFT in VASP at 0 K, in small ordered cells, from structures that the learned potential PET-MAD proposed. Each functional has its own relaxations. A ferroelectric cell's permittivity is that of one frozen domain. So a dopant or strain that makes it more polar can lower it here, and yet raise it at room temperature, by bringing the Curie point nearer. No such permittivity has a check against measurements. Of the checks against measurements that bear on such cells, r²SCAN+rVV10 passed 1 and missed 4, as the members' records say. It missed the check of changes with doping and alloying. A doped cell is one arrangement in one shape of cell, either of which can decide the sign of a change."], "members": [{"member": "Hf", "r²SCAN+rVV10": 15.4, "PBEsol": 12.9, "LDA": 18.0}, {"member": "Si", "r²SCAN+rVV10": 24.8, "PBEsol": 23.3, "LDA": 26.8}, {"member": "Sn", "r²SCAN+rVV10": 19.6, "PBEsol": 17.6, "LDA": 21.8}, {"member": "Zr", "r²SCAN+rVV10": 13.9, "PBEsol": 11.7, "LDA": 17.2}], "agreement": {"margin": 0.4, "all methods": {"on_each_member's_sign": {"agree": 4, "disagree": 0}, "on_each_pair's_order": {"agree": 6, "disagree": 0}}, "PBEsol against r²SCAN+rVV10": {"on_each_member's_sign": {"agree": 4, "disagree": 0}, "on_each_pair's_order": {"agree": 6, "disagree": 0}, "mean_difference": -2.05, "mean_absolute_difference_as_percent_of_the_mean_size": 11.1, "mean_absolute_difference_in_changes_between_members_as_percent_of_their_mean_size": 8.7}, "LDA against r²SCAN+rVV10": {"on_each_member's_sign": {"agree": 4, "disagree": 0}, "on_each_pair's_order": {"agree": 6, "disagree": 0}, "mean_difference": 2.52, "mean_absolute_difference_as_percent_of_the_mean_size": 13.7, "mean_absolute_difference_in_changes_between_members_as_percent_of_their_mean_size": 11.7}}}, {"quantity": "1000 over the mean static permittivity", "methods_and_checks": ["DFT in VASP at 0 K, in small ordered cells, from structures that the learned potential PET-MAD proposed. Each functional has its own relaxations. A ferroelectric cell's permittivity is that of one frozen domain. So a dopant or strain that makes it more polar can lower it here, and yet raise it at room temperature, by bringing the Curie point nearer. No such permittivity has a check against measurements. Of the checks against measurements that bear on such cells, r²SCAN+rVV10 passed 1 and missed 4, as the members' records say. It missed the check of changes with doping and alloying. A doped cell is one arrangement in one shape of cell, either of which can decide the sign of a change."], "members": [{"member": "Hf", "r²SCAN+rVV10": 17.9, "PBEsol": 15.2, "LDA": 20.6}, {"member": "Si", "r²SCAN+rVV10": 27.3, "PBEsol": 25.8, "LDA": 29.3}, {"member": "Sn", "r²SCAN+rVV10": 22.4, "PBEsol": 20.3, "LDA": 24.6}, {"member": "Zr", "r²SCAN+rVV10": 16.3, "PBEsol": 13.9, "LDA": 19.8}], "agreement": {"margin": 0.4, "all methods": {"on_each_member's_sign": {"agree": 4, "disagree": 0}, "on_each_pair's_order": {"agree": 6, "disagree": 0}}, "PBEsol against r²SCAN+rVV10": {"on_each_member's_sign": {"agree": 4, "disagree": 0}, "on_each_pair's_order": {"agree": 6, "disagree": 0}, "mean_difference": -2.17, "mean_absolute_difference_as_percent_of_the_mean_size": 10.4, "mean_absolute_difference_in_changes_between_members_as_percent_of_their_mean_size": 10.4}, "LDA against r²SCAN+rVV10": {"on_each_member's_sign": {"agree": 4, "disagree": 0}, "on_each_pair's_order": {"agree": 6, "disagree": 0}, "mean_difference": 2.6, "mean_absolute_difference_as_percent_of_the_mean_size": 12.4, "mean_absolute_difference_in_changes_between_members_as_percent_of_their_mean_size": 13.3}}}, {"quantity": "the permittivity between fields of ±1 MV/cm normal to the film", "methods_and_checks": ["DFT in VASP at 0 K, in small ordered cells, from structures that the learned potential PET-MAD proposed. Each functional has its own relaxations. Of the checks against measurements that bear on such cells, r²SCAN+rVV10 passed none and missed 1, as the members' records say. A doped cell is one arrangement in one shape of cell, either of which can decide the sign of a change."], "members": [{"member": "Hf", "r²SCAN+rVV10": 62.4, "PBEsol": 70.7, "LDA": 54.7}, {"member": "Si", "r²SCAN+rVV10": 40.3, "PBEsol": 42.8, "LDA": 37.2}, {"member": "Sn", "r²SCAN+rVV10": 50.6, "PBEsol": 55.8, "LDA": 45.5}, {"member": "Zr", "r²SCAN+rVV10": 66.6, "PBEsol": 74.0, "LDA": 56.8}], "agreement": {"margin": 1.7, "all methods": {"on_each_member's_sign": {"agree": 4, "disagree": 0}, "on_each_pair's_order": {"agree": 6, "disagree": 0}}, "PBEsol against r²SCAN+rVV10": {"on_each_member's_sign": {"agree": 4, "disagree": 0}, "on_each_pair's_order": {"agree": 6, "disagree": 0}, "mean_difference": 5.85, "mean_absolute_difference_as_percent_of_the_mean_size": 10.6, "mean_absolute_difference_in_changes_between_members_as_percent_of_their_mean_size": 21.6}, "LDA against r²SCAN+rVV10": {"on_each_member's_sign": {"agree": 4, "disagree": 0}, "on_each_pair's_order": {"agree": 6, "disagree": 0}, "mean_difference": -6.42, "mean_absolute_difference_as_percent_of_the_mean_size": 11.7, "mean_absolute_difference_in_changes_between_members_as_percent_of_their_mean_size": 25.0}}}, {"quantity": "the gap, in eV", "methods_and_checks": ["DFT in VASP at 0 K, in small ordered cells, from structures that the learned potential PET-MAD proposed. Each functional has its own relaxations, but for the hybrids and any G₀W₀, which are on the r²SCAN+rVV10 structures. Of the checks against measurements that bear on such cells, HSE06 passed 1 and missed none, as the members' records say. A doped cell is one arrangement in one shape of cell, either of which can decide the sign of a change."], "members": [{"member": "Hf", "r²SCAN+rVV10": 2.54, "PBEsol": 2.15, "LDA": 2.12, "HSE06": 3.69, "dielectric-dependent hybrid": 3.58}, {"member": "Si", "r²SCAN+rVV10": 2.18, "PBEsol": 1.81, "LDA": 1.77, "HSE06": 3.34, "dielectric-dependent hybrid": 3.23}, {"member": "Sn", "r²SCAN+rVV10": 2.58, "PBEsol": 2.18, "LDA": 2.16, "HSE06": 3.74, "dielectric-dependent hybrid": 3.64}, {"member": "Zr", "r²SCAN+rVV10": 2.54, "PBEsol": 2.15, "LDA": 2.12, "HSE06": 3.68, "dielectric-dependent hybrid": 3.56}], "agreement": {"margin": 0.02, "all methods": {"on_each_member's_sign": {"agree": 4, "disagree": 0}, "on_each_pair's_order": {"agree": 5, "disagree": 0, "too_close_to_tell": 1}}, "PBEsol against r²SCAN+rVV10": {"on_each_member's_sign": {"agree": 4, "disagree": 0}, "on_each_pair's_order": {"agree": 5, "disagree": 0, "too_close_to_tell": 1}, "mean_difference": -0.388, "mean_absolute_difference_as_percent_of_the_mean_size": 15.8, "mean_absolute_difference_in_changes_between_members_as_percent_of_their_mean_size": 7.5}, "LDA against r²SCAN+rVV10": {"on_each_member's_sign": {"agree": 4, "disagree": 0}, "on_each_pair's_order": {"agree": 5, "disagree": 0, "too_close_to_tell": 1}, "mean_difference": -0.417, "mean_absolute_difference_as_percent_of_the_mean_size": 17.0, "mean_absolute_difference_in_changes_between_members_as_percent_of_their_mean_size": 2.5}, "HSE06 against r²SCAN+rVV10": {"on_each_member's_sign": {"agree": 4, "disagree": 0}, "on_each_pair's_order": {"agree": 5, "disagree": 0, "too_close_to_tell": 1}, "mean_difference": 1.15, "mean_absolute_difference_as_percent_of_the_mean_size": 46.8, "mean_absolute_difference_in_changes_between_members_as_percent_of_their_mean_size": 5.8}, "dielectric-dependent hybrid against r²SCAN+rVV10": {"on_each_member's_sign": {"agree": 4, "disagree": 0}, "on_each_pair's_order": {"agree": 5, "disagree": 0, "too_close_to_tell": 1}, "mean_difference": 1.04, "mean_absolute_difference_as_percent_of_the_mean_size": 42.4, "mean_absolute_difference_in_changes_between_members_as_percent_of_their_mean_size": 10.8}}}]}